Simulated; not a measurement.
{"formula": "CsLa2CuS4", "space_group": "Cmcm", "property": "orbital make-up of the electronic states", "method": {"name": "r²SCAN+rVV10, with Löwdin's projections of the states", "program": "our DFT code", "known_error": "In our tests on 61 crystals, our DFT code and VASP agreed within 0.05 eV on a centre and 1 point on a share nine times in ten, but another choice of orbitals often changes a share by 10 to 60% of itself, and typically moves a centre by 0.1 eV, or by 0.3 for an early metal's d and 0.7 for a metal's p."}, "notes": ["Our DFT code projects the states on free atoms' orbitals, made orthogonal by Löwdin's method, and our own script averages over energy, so counts and shares are approximate.", "A shell's centre is the mean energy of the middle 80% of its filled states, over all its element's atoms, and its marks are the means around their 10% and 90% points. Its count includes its share of the bonds, so a formally empty shell has one too.", "Energies are from the valence-band top, and states are counted down to −12 eV, or −17 for Cs 5p, La 5d and S 3p. A shell may have gaps between its marks, so its centre is a mean and needn't be a level. Weight in a distant band can pull a mark far out, and the centre too.", "The shares of the highest filled and the lowest empty state are means over any states that are degenerate with them. Those within 0.3 eV can differ, since a flatter band nearby can outweigh that state.", "The rest of the states lies in shells that aren't named, such as most elements' outer s, or in no orbital, as between the atoms. Most metals' empty p shells aren't projected on, so their neighbours' counts and shares take in part of that weight.", "The empty d shell of Cs isn't projected on, so the other atoms' shares take in part of that weight.", "The d shell of La is wide enough to take in part of the neighbours' states, so its weight in the filled states can be too high.", "The f shell of La is empty in the free atom, so its count is mixed in from other states, and its weight in the filled states depends much on the projection.", "r²SCAN puts the empty f levels of La too low, so their share of the lowest empty states can be too high.", "These states are calculated without spin–orbit coupling, which would split Cs 5p.", "The remaining notes are on the crystal's structure and ground state.", "r²SCAN+rVV10 puts Cu's and Ag's filled d levels too high, so such a compound's gap is typically 0.6 to 1.1 eV too narrow, and can close."], "structure": {"cell": {"a": 4.165, "b": 14.574, "c": 14.174}, "sites": [["Cs", "4c", 0, 0.1023, 0.25], ["La", "8f", 0, 0.3655, 0.0592], ["Cu", "4c", 0, 0.8306, 0.25], ["S", "4a", 0, 0, 0], ["S", "4c", 0, 0.415, 0.25], ["S", "8f", 0, 0.2575, 0.6124]], "relaxed_in": "r²SCAN+rVV10", "starting_structure": "a calculated one, made by putting other elements into a structure from the Materials Project or the Crystallography Open Database and relaxing it with the learned potential PET-OMat"}, "values": {"filled_shells": {"Cs 5p": {"electrons_per_atom": 6.0, "centre_eV": -8.03, "lower_mark_eV": -8.3, "upper_mark_eV": -7.5}, "La 5d": {"electrons_per_atom": 1.8, "centre_eV": null, "lower_mark_eV": null, "upper_mark_eV": -1.3}, "La 4f": {"electrons_per_atom": 0.2, "centre_eV": -1.73, "lower_mark_eV": -4.0, "upper_mark_eV": -0.4}, "Cu 3d": {"electrons_per_atom": 9.7, "centre_eV": -1.55, "lower_mark_eV": -3.2, "upper_mark_eV": -0.4}, "S 3p": {"electrons_per_atom": 4.9, "centre_eV": -2.55, "lower_mark_eV": -3.9, "upper_mark_eV": -0.9}}, "shares_within_0.3_eV_of_the_valence_band_top_percent": {"Cu 3d": 48, "S 3p": 43, "La 4f": 3, "La 5d": 3, "the rest": 4}, "shares_within_0.3_eV_of_the_conduction_band_bottom_percent": {"La 5d": 74, "S 3p": 8, "La 4f": 8, "Cu 3d": 1, "the rest": 9}, "shares_of_the_highest_filled_state_percent": {"S 3p": 46, "Cu 3d": 45, "La 4f": 3, "La 5d": 2, "the rest": 5}, "shares_of_the_lowest_empty_state_percent": {"La 5d": 75, "S 3p": 8, "La 4f": 4, "Cu 3d": 2, "the rest": 11}}, "ground_state": {"method": "r²SCAN+rVV10", "program": "our DFT code", "energy_above_hull_meV_per_atom": 0, "magnetic_order": "none"}, "notes_on_the_results": {"notes": ["Part of La 5d lies far down, among the s bands, which pull its lower mark down to −12.1 eV, and can pull its centre too, which comes out at −3.79 eV, so neither is given as a value.", "The highest energy at which Cs 5p holds most of the states is −7.72 eV, and the next band begins 2.95 eV above that."]}, "run_times": {"this_property": ["Our DFT code, r²SCAN+rVV10 single point with density of states (16 atoms, 108 k-points, 784-point k-mesh for the density of states): 47 s on 16 vCPUs (AMD EPYC)."]}}